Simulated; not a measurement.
{"formula": "Na2MoO2F4", "space_group": "P2_1/c", "property": "lattice thermal conductivity", "of": {"temperature_K": 600}, "method": {"name": "the phonons' Boltzmann equation with three-phonon, four-phonon and isotope scattering, and wave-like tunnelling between branches, on forces from r²SCAN", "program": "The DFT code, phono3py 4.13 and FourPhonon 1.3, with our own scripts for the force constants", "known_error": "In our tests near 300 K, some in PBEsol, crystals that were too anharmonic for this method or had imaginary modes came out at 0.3 to 4 times the measured value."}, "notes": ["The crystal is taken as perfectly ordered, and any mixing of its elements on one kind of site, as in a solid solution, would usually lower the conductivity, and greatly if their masses differ widely.", "Wavevectors q are in the reciprocal axes of the conventional cell.", "The remaining notes are on the crystal's structure and ground state.", "In a wide-gap oxide of Ti, V, Nb, Ta, Mo or W, the gap in r²SCAN is typically 0 to 15% below the measured edge of absorption, by our tests."], "caution": "Some of these results are doubtful; see the notes after them.", "values": {"conductivity_W_per_m_K": null}, "structure": {"cell": {"a": 5.483, "b": 5.68, "c": 16.327, "beta": 91.35}, "sites": [["Na", "4e", 0.2276, 0.2233, 0.119], ["Na", "4e", 0.2399, 0.7205, 0.7492], ["Mo", "4e", 0.2783, 0.2219, 0.3824], ["O", "4e", 0.1685, 0.2368, 0.4785], ["O", "4e", 0.4503, 0.6309, 0.6108], ["F", "4e", 0.0159, 0.5339, 0.1644], ["F", "4e", 0.0863, 0.0169, 0.8374], ["F", "4e", 0.3554, 0.172, 0.2563], ["F", "4e", 0.409, 0.5917, 0.8879]], "relaxed_in": "r²SCAN", "starting_structure": "a calculated one from the Materials Cloud three-dimensional crystals database, as copied in the data set Massive Atomic Diversity"}, "ground_state": {"method": "r²SCAN", "program": "dft", "energy_above_hull_meV_per_atom": 0, "magnetic_order": "none"}, "notes_on_the_results": {"notes": ["The conductivity isn't settled, since at 600 K the calculated widths of its phonons are on average 22.1% of their frequencies, counting none as over 100%, and we trust this perturbation theory only up to 8%. Without four-phonon scattering, whose calculated rates are unsure once they are so high, the mean width would be 11.0%. The fitted force constants give no imaginary phonon.", "The solution itself came to 0.82 W/(m K), as a mean over directions. That and the figures below may be far off, and count as no values. In our tests, crystals that were too anharmonic mostly came out at 0.4 to 0.9 times their measured conductivities, but CuI at 4 times. The force constants were fitted to the forces in 70 randomly displaced supercells, with Born charges found by perturbation theory with r²SCAN.", "By direction, the solution came to 0.89 W/(m K) along a, 0.86 along b and 0.72 along c.", "The heat capacity is 2.76 MJ/(m³ K). In displacements as large as classical thermal motion's, the cubic forces are 24% of the harmonic ones. The strongest bonds set that figure, which says little of a loosely held atom. Over all the modes, most of which carry little heat, the phonons' widths are on average 22.1% of their frequencies, and would be 11.0% without four-phonon scattering. Four-phonon collisions make 33% of the scattering of those that carry the heat.", "Half of the heat is carried by phonons below 35 cm⁻¹, and nine tenths below 207, in a spectrum that reaches 1021 and whose widest gap runs from 630 to 940. Half is carried by free paths of over 4.7 nm, in modes that hold 0.59% of the heat capacity. Half is carried by phonons that are faster than 2.2 km/s, and half by those that live longer than 1.8 ps. These medians follow whichever modes still carry the heat, so more scattering can raise them.", "By frequency, in steps of 100 cm⁻¹ from zero, the shares of the heat are 87, 3, 2, 1, 1 and 3%, with 3% above 600. By branch, counted from the lowest at each wavevector, the first 6 carry 27, 22, 10, 11, 10 and 4%, and the other 102 together 16%.", "These are the 8 modes with the largest shares of the heat on this mesh of 147 wavevectors, each with its number of equivalent wavevectors, its frequency, speed and lifetime, and their joint share: branch 1 at q = (1/7, 0, 0), ×2, 14 cm⁻¹, 2.2 km/s, 9.2 ps, 3.5%; branch 2 at q = (0, 0, 1/3), ×2, 10 cm⁻¹, 1.4 km/s, 26 ps, 3.1%; branch 1 at q = (1/7, 1/7, 0), ×4, 21 cm⁻¹, 2.3 km/s, 4.6 ps, 3.1%; branch 2 at q = (1/7, 1/7, 0), ×4, 24 cm⁻¹, 1.9 km/s, 5.9 ps, 2.8%; branch 4 at q = (0, 1/7, 0), ×2, 33 cm⁻¹, 3.7 km/s, 2.3 ps, 2.5%; branch 1 at q = (0, 1/7, 0), ×2, 12 cm⁻¹, 1.8 km/s, 9.8 ps, 2.5%; branch 1 at q = (0, 0, 1/3), ×2, 9 cm⁻¹, 1.3 km/s, 24 ps, 2.4%; branch 4 at q = (1/7, 0, 0), ×2, 34 cm⁻¹, 3.1 km/s, 2.7 ps, 2.1%. The modes nearest Γ also stand for the longer waves that the mesh misses, so their shares, and those of the lowest frequencies, depend on the mesh. The four-phonon rates are sampled at random, so the lifetime and share of a mode that is scattered mostly that way can be far off.", "It would be 28% higher without four-phonon scattering, the same with one isotope of each element, and the same by relaxation times, which treat every collision as resisting the flow. Tunnelling between modes gives 66% of it, or 0.54 W/(m K), which is left out of the shares of the heat above. Our own correction for the longest sound waves, which phono3py's mesh samples poorly, gives 6% of the conductivity. In grains of 100 nm, whose walls scatter every phonon, it is 0.80 W/(m K), or 98% as much. That includes 0.54 W/(m K) of tunnelling, which was calculated again with the walls' scattering added to the modes' widths. Of the heat in those grains, tunnelling aside, half is carried below 36 cm⁻¹ and nine tenths below 230, and the lowest three branches carry 57%. With tunnelling, the conductivity within such a grain is 0.87 W/(m K) along a, 0.84 along b and 0.69 along c. Tunnelling isn't calculated again for the mean values without four-phonon scattering and with one isotope of each element, but is held at 0.54 W/(m K).", "By the fitted force constants, the lowest optical mode at Γ is 20 cm⁻¹, moving the atoms mostly along a, with 39% of its kinetic energy on Mo, 31% on F, 19% on Na and 11% on O; and the lowest mode of the waves that double the cell, at q = (0, 0, 1/2), is 13 cm⁻¹, with 38% of its kinetic energy on Mo, 31% on F, 19% on Na and 12% on O. Under 40 cm⁻¹ the fit can be off by tens of cm⁻¹, and can hide a weak instability. A mode can be low because its atoms are heavy, so these shares needn't show which atom is held most loosely.", "At 600 K its phonons are strongly damped. Heat then also shifts their frequencies, which is left out, and can change the value by a third or more. The widths and the four-phonon share may be too high, and the conductivity too low, since the crystal has stiff bonds, with phonons up to 1021 cm⁻¹, and where such bonds swing, as in a molecular ion, this method can overstate four-phonon scattering.", "In its harmonic spectrum, by frozen waves, a mode at Γ or on the zone's boundary is too soft, beside the calculation's noise, to be sure of its frequency or that it's real."]}, "run_times": {"this_property": ["Drawing of randomly displaced supercells: 5 s on 4 vCPUs (AMD EPYC).", "r²SCAN single point, 74 runs: from 6 s (108 atoms, 2 k-points) to 61 s (180 atoms, 3 k-points) on 16 vCPUs, summing to 23 min.", "r²SCAN DFPT permittivity and Born charges with their ground state (36 atoms, 18 k-points, further k-points of its own for the field's response): 15 s on 16 vCPUs (AMD EPYC).", "phono3py and FourPhonon, phonon Boltzmann transport with three-phonon scattering and randomly sampled four-phonon processes, after a fit of force constants to given forces (36 atoms, 147 three-phonon q-points): 13 min on 16 vCPUs (Intel Xeon).", "Together these used 9.7 vCPU-hours."]}}